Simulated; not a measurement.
{"formula": "MnNiIrGa", "space_group": "I-4m2", "property": "magnetocrystalline anisotropy and orbital moments", "method": {"name": "r²SCAN with spin–orbit coupling, in the projected form, by second variation, summed by tetrahedra", "program": "dft", "known_error": "On 20 ferromagnetic metals in our tests, given their measured structures and orders, it had the measured easy direction for 16 and the anisotropy constant within a factor of two for 10, but another order can reverse its sign. r²SCAN has no unique form for spins that can tilt. On 60 random magnets with small cells, in the DFT code but with smearing, older PAW data and coarser k-meshes, the spin–orbit part in its multicollinear form, which we trust less, differed from the projected form's by a median of 21%, and had the other sign for 6. In the projected form, second variation came within 10% of self-consistent runs for 56 of the 58 of those that had both."}, "notes": ["With so heavy an element, second variation can be a third off a self-consistent result.", "The remaining notes are on the crystal's structure and ground state.", "r²SCAN can give a metal moments that are too large, or that the real one lacks, and can choose the wrong order."], "caution": "The crystal's structure or ground state is in some doubt; see the notes after the results.", "structure": {"cell": {"a": 3.928, "c": 6.736}, "sites": [["Mn", "2a", 0, 0, 0], ["Ni", "2c", 0, 0.5, 0.25], ["Ir", "2d", 0, 0.5, 0.75], ["Ga", "2b", 0, 0, 0.5]], "relaxed_in": "r²SCAN", "starting_structure": "a calculated one from the Alexandria database"}, "values": {"anisotropy_constant_MJ_per_m3": 7.63, "anisotropy_energy_meV_per_magnetic_atom": 2.5, "easy_axis": "c", "direction_is_clear_of_the_k_point_error": true, "orbital_moments_μB": {"spins along c": {"Mn": 0.051}, "spins along a": {"Mn": 0.045}}}, "ground_state": {"method": "r²SCAN", "program": "dft", "energy_above_hull_meV_per_atom": 0, "magnetic_order": "antiferromagnetic"}, "notes_on_the_results": {"notes": ["In the calculated order, spins are parallel out to 3.93 Å, and opposed in all of the Mn–Mn pairs at 4.37 Å and in none at 5.56 Å. The real crystal's pattern can be another.", "Spin–orbit coupling is added to the collinear state by second variation. In r²SCAN the spin moments within atomic spheres are Mn ±3.66, Ga ±0.05 μB.", "The easy axis is c. Spins at right angles to it, along a, cost 2.47 meV per magnetic atom more, so K = 7.63 MJ/m³, to within about 0.16 from the k-points and how they are summed.", "In meV per magnetic atom, the energy along a less that along c is made of +2.49 from spin–orbit coupling in second variation with smearing, +0.04 from removing the smearing and −0.06 from the dipolar fields between the atoms (without a sample's shape). Half the change in each element's spin–orbit energy is Mn −0.29, Ni +0.20, Ir +2.46, Ga +0.02. That splits what two elements cause together equally between them, and would add up to the first part if second order were exact.", "Orbital moments are means over a site's atoms, projected on orthogonalised (Löwdin) atomic orbitals, in second variation, and positive where parallel to the atom's spin.", "The dipolar part is summed over the spin density of the run without spin–orbit coupling. It leaves out each atom's field on itself, taking an atom to be all the points that lie nearest to it.", "In its projected form, r²SCAN sees the spin density only along the direction that is being tested, so a tilt of the spins away from that direction has no exchange field.", "The finest k-mesh has 11,664 points. The directions' energies are summed on it by tetrahedra, which have no smearing but converge more slowly with the k-mesh. The density, the spin and orbital moments and the elements' shares have a Gaussian smearing of 0.1 eV. The PAW data and the cutoff, of 627 eV, are the defaults of the DFT code.", "The anisotropy is for 0 K, and includes the dipolar energy. We haven't tested the orbital moments against measurements. The anisotropy belongs to the distorted crystal, and can be quite different in space group F-43m, with which the relaxation began.", "The remaining notes are on the crystal's structure and ground state.", "The crystal's relaxation began in space group F-43m with 4 atoms in the primitive cell, and didn't keep that symmetry.", "Against the structure on which the magnetic orders were first compared, the lowest one's relaxation strains the crystal by up to 12.4%."]}, "run_times": {"this_property": ["r²SCAN single point (8 atoms, 432 k-points, spin-polarised): 28 s on 4 vCPUs (Intel Xeon).", "NumPy and SciPy, dipolar sum over the spin density: 3 s on 4 vCPUs (Intel Xeon).", "r²SCAN single point with force-theorem magnetic anisotropy, continued from the converged state, 2 runs (8 atoms, 432 k-points, spin-polarised): 4.0 min (3,456-point k-mesh for the non-self-consistent bands) and 9.0 min (11,664-point k-mesh for the non-self-consistent bands) on 4 vCPUs (Intel Xeon).", "Together these used 54 vCPU-minutes."]}}